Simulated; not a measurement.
{"material": "amorphous Al₂Si₂O₇ on GaN", "family": "amorphous insulators on GaN and silicon carbide", "design": {"channel": "GaN", "host": "Si", "guest": "Al", "share": 0.5, "nitrogen": 0}, "what": "one periodic stack of amorphous Al₂Si₂O₇ and GaN(0001), with two interfaces", "formula": "Al22Ga120H18N120O86Si22", "method": "Quenched from the melt with the learned potential PET-MAD, and partly relaxed in r²SCAN with the channel's inner planes held. The barriers use this stack's line-up, HSE06 edges for the channel, and dielectric-dependent PBE0 edges for the vibrating glass. The channel is two mirrored halves, whose backs are capped with hydrogen and face each other across a gap.", "check_against_measurements": {"summary": "Barriers for holes were compared with 18 photoemission values from three groups, mostly of simple oxides on GaN. A change of insulator within one group's values was 0.63 eV off, against 1.03 eV for predicting no change, but among the metal oxides alone it was hardly better than predicting no change. Barriers for electrons failed the same check (1.6 eV off, no better than no change), and oxynitrides, the interface's own dipole and the other properties are unchecked.", "properties": {"barrier for holes": {"bar": "missed, with an error in a change of 0.63 eV, where 0.5 was allowed and predicting no change gives 1.03", "least_change_taken_as_resolved": "0.65 eV"}}, "failed": {"barrier for electrons": "an error in a change of 1.63 eV, against a bar of 0.50 and 1.60 for predicting no change"}}, "known_limit": "Against 12 measured cases on GaN and SiC, ten of this method's conduction edges were within about 0.8 eV, as often high as low. MgO's was about 3 eV too low, and that of an oxide of Al and Ti 1.5 eV too high. So a change in the barrier for electrons between insulators was no better than predicting none.", "caveats": ["By our own rule, a cell is partly crystallised if its cations' strongest Bragg peak is over half a perfect crystal's. Glassy ones have 0.15 to 0.4 of it, and some lie between.", "The hybrid's gaps of these glasses can miss those of real films by about 2 eV either way. Silica's is 9.9 eV against a measured 8.9 (Afanas'ev and Stesmans, 2000), and MgO's barriers on GaN are 2.3 eV for holes and 0.1 for electrons, against a measured 1.2 and 2.8 (Supardan and colleagues, 2019)."], "against_photoemission": "This very pair wasn't compared. In the check's Al₂O₃ on GaN, the insulator's conduction edge over the channel's valence edge is 0.13 eV above the median of 3 series of measurements (whose values span 0.8 eV), and the barrier for holes is within 0.1 eV of the median of 2 series of measurements (whose values span 0.8 eV). In the check's Al₀.₆₄Ti₀.₃₆O₁.₆₈ on GaN, the insulator's conduction edge over the channel's valence edge is 1.55 eV above one group's measured value, and the barrier for holes is 0.66 eV above one group's measured value. In the check's SiO₂ on GaN, the barrier for holes is within 0.1 eV of the median of 2 series of measurements (whose values span 1.2 eV). This design may miss by another amount.", "quench_ps": 13.8, "partly_crystallised": false, "strongest_bragg_peak_of_the_cations": 0.321, "barriers_ev": {"electrons": 3.077, "holes": 2.325}, "r2scan_gap_at_one_k_point_ev": 2.214, "largest_force_left_ev_angstrom": 0.134, "structure_from_learned_potential": {"lattice_angstrom": [[9.567, 5.524, 0.0], [-9.567, 5.524, 0.0], [0.0, 0.0, 46.017]], "sites_fractional": [["Ga", 0.0037, 0.5057, 0.6089], ["Ga", 0.1914, 0.8405, 0.6093], ["Ga", 0.9998, 0.9971, 0.608], ["Ga", 0.1608, 0.3307, 0.6094], ["Ga", 0.3423, 0.6764, 0.6132], ["Ga", 0.3362, 0.1774, 0.6084], ["Ga", 0.5039, 0.5029, 0.6115], ["Ga", 0.6698, 0.8335, 0.6107], ["Ga", 0.4915, 0.0055, 0.6118], ["Ga", 0.6571, 0.3163, 0.6074], ["Ga", 0.841, 0.6664, 0.6103], ["Ga", 0.831, 0.1652, 0.6063], ["N", 0.1757, 0.6682, 0.5952], ["N", 0.3352, 0.0147, 0.5934], ["N", 0.1644, 0.1665, 0.5956], ["N", 0.3325, 0.4985, 0.5979], ["N", 0.5079, 0.8403, 0.5973], ["N", 0.5031, 0.3412, 0.5952], ["N", 0.6737, 0.6691, 0.597], ["N", 0.8335, 0.9959, 0.5948], ["N", 0.6672, 0.1596, 0.5928], ["N", 0.8274, 0.4934, 0.597], ["N", 0.0115, 0.8335, 0.5972], ["N", 0.0006, 0.3371, 0.5955], ["Ga", 0.169, 0.6672, 0.5533], ["Ga", 0.3341, 0.0019, 0.5524], ["Ga", 0.1669, 0.1667, 0.553], ["Ga", 0.3334, 0.5004, 0.5546], ["Ga", 0.5011, 0.8348, 0.5545], ["Ga", 0.5002, 0.3348, 0.553], ["Ga", 0.6673, 0.667, 0.5539], ["Ga", 0.8322, 0.9985, 0.5527], ["Ga", 0.6658, 0.1649, 0.552], ["Ga", 0.8322, 0.4989, 0.5536], ["Ga", 0.0024, 0.8334, 0.5538], ["Ga", 0.0006, 0.3343, 0.553], ["N", 0.0, 0.5, 0.5394], ["N", 0.1667, 0.8333, 0.5394], ["N", 0.0, 0.0, 0.5394], ["N", 0.1667, 0.3333, 0.5394], ["N", 0.3333, 0.6667, 0.5394], ["N", 0.3333, 0.1667, 0.5394], ["N", 0.5, 0.5, 0.5394], ["N", 0.6667, 0.8333, 0.5394], ["N", 0.5, 0.0, 0.5394], ["N", 0.6667, 0.3333, 0.5394], ["N", 0.8333, 0.6667, 0.5394], ["N", 0.8333, 0.1667, 0.5394], ["Ga", 0.0, 0.5, 0.4968], ["Ga", 0.1667, 0.8333, 0.4968], ["Ga", 0.0, 0.0, 0.4968], ["Ga", 0.1667, 0.3333, 0.4968], ["Ga", 0.3333, 0.6667, 0.4968], ["Ga", 0.3333, 0.1667, 0.4968], ["Ga", 0.5, 0.5, 0.4968], ["Ga", 0.6667, 0.8333, 0.4968], ["Ga", 0.5, 0.0, 0.4968], ["Ga", 0.6667, 0.3333, 0.4968], ["Ga", 0.8333, 0.6667, 0.4968], ["Ga", 0.8333, 0.1667, 0.4968], ["N", 0.1667, 0.6667, 0.4829], ["N", 0.3333, 1.0, 0.4829], ["N", 0.1667, 0.1667, 0.4829], ["N", 0.3333, 0.5, 0.4829], ["N", 0.5, 0.8333, 0.4829], ["N", 0.5, 0.3333, 0.4829], ["N", 0.6667, 0.6667, 0.4829], ["N", 0.8333, 1.0, 0.4829], ["N", 0.6667, 0.1667, 0.4829], ["N", 0.8333, 0.5, 0.4829], ["N", 0.0, 0.8333, 0.4829], ["N", 1.0, 0.3333, 0.4829], ["Ga", 0.1667, 0.6667, 0.4404], ["Ga", 0.3333, 1.0, 0.4404], ["Ga", 0.1667, 0.1667, 0.4404], ["Ga", 0.3333, 0.5, 0.4404], ["Ga", 0.5, 0.8333, 0.4404], ["Ga", 0.5, 0.3333, 0.4404], ["Ga", 0.6667, 0.6667, 0.4404], ["Ga", 0.8333, 1.0, 0.4404], ["Ga", 0.6667, 0.1667, 0.4404], ["Ga", 0.8333, 0.5, 0.4404], ["Ga", 0.0, 0.8333, 0.4404], ["Ga", 1.0, 0.3333, 0.4404], ["N", 0.0, 0.5, 0.4265], ["N", 0.1667, 0.8333, 0.4265], ["N", 0.0, 0.0, 0.4265], ["N", 0.1667, 0.3333, 0.4265], ["N", 0.3333, 0.6667, 0.4265], ["N", 0.3333, 0.1667, 0.4265], ["N", 0.5, 0.5, 0.4265], ["N", 0.6667, 0.8333, 0.4265], ["N", 0.5, 0.0, 0.4265], ["N", 0.6667, 0.3333, 0.4265], ["N", 0.8333, 0.6667, 0.4265], ["N", 0.8333, 0.1667, 0.4265], ["Ga", 0.0, 0.5, 0.384], ["Ga", 0.1667, 0.8333, 0.384], ["Ga", 0.0, 0.0, 0.384], ["Ga", 0.1667, 0.3333, 0.384], ["Ga", 0.3333, 0.6667, 0.384], ["Ga", 0.3333, 0.1667, 0.384], ["Ga", 0.5, 0.5, 0.384], ["Ga", 0.6667, 0.8333, 0.384], ["Ga", 0.5, 0.0, 0.384], ["Ga", 0.6667, 0.3333, 0.384], ["Ga", 0.8333, 0.6667, 0.384], ["Ga", 0.8333, 0.1667, 0.384], ["N", 0.1667, 0.6667, 0.3701], ["N", 0.3333, 1.0, 0.3701], ["N", 0.1667, 0.1667, 0.3701], ["N", 0.3333, 0.5, 0.3701], ["N", 0.5, 0.8333, 0.3701], ["N", 0.5, 0.3333, 0.3701], ["N", 0.6667, 0.6667, 0.3701], ["N", 0.8333, 1.0, 0.3701], ["N", 0.6667, 0.1667, 0.3701], ["N", 0.8333, 0.5, 0.3701], ["N", 0.0, 0.8333, 0.3701], ["N", 1.0, 0.3333, 0.3701], ["H", 0.3333, 1.0, 0.3479], ["H", 0.1667, 0.1667, 0.3479], ["H", 0.3333, 0.5, 0.3479], ["H", 0.5, 0.8333, 0.3479], ["H", 0.6667, 0.6667, 0.3479], ["H", 0.6667, 0.1667, 0.3479], ["H", 0.8333, 0.5, 0.3479], ["H", 0.0, 0.8333, 0.3479], ["H", 1.0, 0.3333, 0.3479], ["Ga", 0.9953, 0.4935, 0.9972], ["Ga", 0.1567, 0.8246, 0.9986], ["Ga", 0.0032, 0.0006, 0.0047], ["Ga", 0.1686, 0.3343, 0.0027], ["Ga", 0.3323, 0.6691, 0.9996], ["Ga", 0.3338, 0.1658, 0.0034], ["Ga", 0.4976, 0.5057, 1.0], ["Ga", 0.6718, 0.8354, 0.0012], ["Ga", 0.5051, 0.0006, 0.9979], ["Ga", 0.6566, 0.3272, 0.9988], ["Ga", 0.828, 0.6613, 0.9978], ["Ga", 0.8234, 0.1586, 0.0017], ["N", 0.1606, 0.6609, 0.0131], ["N", 0.3311, 0.9935, 0.0122], ["N", 0.1693, 0.1662, 0.0164], ["N", 0.3317, 0.5049, 0.0146], ["N", 0.5028, 0.8356, 0.0128], ["N", 0.4964, 0.3373, 0.014], ["N", 0.6668, 0.6665, 0.0152], ["N", 0.837, 0.9983, 0.0164], ["N", 0.6604, 0.1663, 0.0149], ["N", 0.8284, 0.4937, 0.0118], ["N", 0.9945, 0.8285, 0.014], ["N", 0.9957, 0.3275, 0.013], ["Ga", 0.1655, 0.6652, 0.0556], ["Ga", 0.3331, 0.9979, 0.0558], ["Ga", 0.1672, 0.1669, 0.058], ["Ga", 0.3343, 0.5017, 0.0566], ["Ga", 0.5007, 0.834, 0.0559], ["Ga", 0.5008, 0.3352, 0.0565], ["Ga", 0.6675, 0.6668, 0.0565], ["Ga", 0.8332, 0.9994, 0.0577], ["Ga", 0.6653, 0.1666, 0.0566], ["Ga", 0.8328, 0.4992, 0.055], ["Ga", 0.9987, 0.8313, 0.0564], ["Ga", 0.999, 0.333, 0.056], ["N", 0.0, 0.5, 0.0703], ["N", 0.1667, 0.8333, 0.0703], ["N", 0.0, 0.0, 0.0703], ["N", 0.1667, 0.3333, 0.0703], ["N", 0.3333, 0.6667, 0.0703], ["N", 0.3333, 0.1667, 0.0703], ["N", 0.5, 0.5, 0.0703], ["N", 0.6667, 0.8333, 0.0703], ["N", 0.5, 0.0, 0.0703], ["N", 0.6667, 0.3333, 0.0703], ["N", 0.8333, 0.6667, 0.0703], ["N", 0.8333, 0.1667, 0.0703], ["Ga", 0.0, 0.5, 0.1129], ["Ga", 0.1667, 0.8333, 0.1129], ["Ga", 0.0, 0.0, 0.1129], ["Ga", 0.1667, 0.3333, 0.1129], ["Ga", 0.3333, 0.6667, 0.1129], ["Ga", 0.3333, 0.1667, 0.1129], ["Ga", 0.5, 0.5, 0.1129], ["Ga", 0.6667, 0.8333, 0.1129], ["Ga", 0.5, 0.0, 0.1129], ["Ga", 0.6667, 0.3333, 0.1129], ["Ga", 0.8333, 0.6667, 0.1129], ["Ga", 0.8333, 0.1667, 0.1129], ["N", 0.1667, 0.6667, 0.1268], ["N", 0.3333, 1.0, 0.1268], ["N", 0.1667, 0.1667, 0.1268], ["N", 0.3333, 0.5, 0.1268], ["N", 0.5, 0.8333, 0.1268], ["N", 0.5, 0.3333, 0.1268], ["N", 0.6667, 0.6667, 0.1268], ["N", 0.8333, 1.0, 0.1268], ["N", 0.6667, 0.1667, 0.1268], ["N", 0.8333, 0.5, 0.1268], ["N", 0.0, 0.8333, 0.1268], ["N", 1.0, 0.3333, 0.1268], ["Ga", 0.1667, 0.6667, 0.1693], ["Ga", 0.3333, 1.0, 0.1693], ["Ga", 0.1667, 0.1667, 0.1693], ["Ga", 0.3333, 0.5, 0.1693], ["Ga", 0.5, 0.8333, 0.1693], ["Ga", 0.5, 0.3333, 0.1693], ["Ga", 0.6667, 0.6667, 0.1693], ["Ga", 0.8333, 1.0, 0.1693], ["Ga", 0.6667, 0.1667, 0.1693], ["Ga", 0.8333, 0.5, 0.1693], ["Ga", 0.0, 0.8333, 0.1693], ["Ga", 1.0, 0.3333, 0.1693], ["N", 0.0, 0.5, 0.1832], ["N", 0.1667, 0.8333, 0.1832], ["N", 0.0, 0.0, 0.1832], ["N", 0.1667, 0.3333, 0.1832], ["N", 0.3333, 0.6667, 0.1832], ["N", 0.3333, 0.1667, 0.1832], ["N", 0.5, 0.5, 0.1832], ["N", 0.6667, 0.8333, 0.1832], ["N", 0.5, 0.0, 0.1832], ["N", 0.6667, 0.3333, 0.1832], ["N", 0.8333, 0.6667, 0.1832], ["N", 0.8333, 0.1667, 0.1832], ["Ga", 0.0, 0.5, 0.2258], ["Ga", 0.1667, 0.8333, 0.2258], ["Ga", 0.0, 0.0, 0.2258], ["Ga", 0.1667, 0.3333, 0.2258], ["Ga", 0.3333, 0.6667, 0.2258], ["Ga", 0.3333, 0.1667, 0.2258], ["Ga", 0.5, 0.5, 0.2258], ["Ga", 0.6667, 0.8333, 0.2258], ["Ga", 0.5, 0.0, 0.2258], ["Ga", 0.6667, 0.3333, 0.2258], ["Ga", 0.8333, 0.6667, 0.2258], ["Ga", 0.8333, 0.1667, 0.2258], ["N", 0.1667, 0.6667, 0.2397], ["N", 0.3333, 1.0, 0.2397], ["N", 0.1667, 0.1667, 0.2397], ["N", 0.3333, 0.5, 0.2397], ["N", 0.5, 0.8333, 0.2397], ["N", 0.5, 0.3333, 0.2397], ["N", 0.6667, 0.6667, 0.2397], ["N", 0.8333, 1.0, 0.2397], ["N", 0.6667, 0.1667, 0.2397], ["N", 0.8333, 0.5, 0.2397], ["N", 0.0, 0.8333, 0.2397], ["N", 1.0, 0.3333, 0.2397], ["H", 0.3333, 1.0, 0.2618], ["H", 0.1667, 0.1667, 0.2618], ["H", 0.3333, 0.5, 0.2618], ["H", 0.5, 0.8333, 0.2618], ["H", 0.6667, 0.6667, 0.2618], ["H", 0.6667, 0.1667, 0.2618], ["H", 0.8333, 0.5, 0.2618], ["H", 0.0, 0.8333, 0.2618], ["H", 1.0, 0.3333, 0.2618], ["O", 0.9739, 0.7007, 0.905], ["O", 0.2619, 0.3882, 0.7414], ["O", 0.1198, 0.009, 0.8129], ["O", 0.7521, 0.3986, 0.781], ["O", 0.1805, 0.15, 0.7011], ["O", 0.904, 0.8624, 0.7033], ["Al", 0.9539, 0.6436, 0.7794], ["O", 0.5466, 0.1785, 0.7428], ["O", 0.9313, 0.2216, 0.9337], ["O", 0.738, 0.0583, 0.9691], ["Al", 0.4815, 0.5022, 0.7343], ["O", 0.7822, 0.6267, 0.9589], ["O", 0.3974, 0.6654, 0.6502], ["O", 0.1396, 0.7861, 0.6787], ["O", 0.8291, 0.6995, 0.8562], ["O", 0.2405, 0.8042, 0.9178], ["O", 0.284, 0.4358, 0.6877], ["Si", 0.3694, 0.8182, 0.9364], ["O", 0.9795, 0.4637, 0.9581], ["Al", 0.0464, 0.1758, 0.8484], ["O", 0.4773, 0.8132, 0.9119], ["O", 0.6194, 0.2929, 0.8651], ["O", 0.3498, 0.2284, 0.65], ["O", 0.6755, 0.7895, 0.6549], ["Si", 0.9842, 0.3919, 0.9285], ["O", 0.9454, 0.1917, 0.8756], ["O", 0.0174, 0.5951, 0.7484], ["Al", 0.5541, 0.9474, 0.8834], ["O", 0.0683, 0.0774, 0.7501], ["Si", 0.1585, 0.9892, 0.8452], ["O", 0.8898, 0.7085, 0.6509], ["Al", 0.7537, 0.7072, 0.824], ["O", 0.5254, 0.8281, 0.8071], ["O", 0.3749, 0.5393, 0.8806], ["Si", 0.0091, 0.5012, 0.8342], ["Si", 0.3995, 0.0453, 0.7535], ["O", 0.5473, 0.1769, 0.6367], ["O", 0.3175, 0.4608, 0.8099], ["O", 0.8702, 0.3344, 0.8349], ["O", 0.0203, 0.0559, 0.9634], ["Al", 0.8479, 0.8294, 0.6685], ["O", 0.6412, 0.6733, 0.9132], ["O", 0.4334, 0.329, 0.723], ["O", 0.9006, 0.5638, 0.6947], ["O", 0.3409, 0.7074, 0.9609], ["O", 0.573, 0.6151, 0.8246], ["Si", 0.4748, 0.1998, 0.6656], ["O", 0.2036, 0.3135, 0.8614], ["Al", 0.5235, 0.6927, 0.8924], ["Al", 0.9399, 0.473, 0.7195], ["Al", 0.2486, 0.2763, 0.6733], ["O", 0.1517, 0.5208, 0.8452], ["O", 0.5756, 0.2468, 0.9632], ["Al", 0.8396, 0.0021, 0.9513], ["O", 0.0852, 0.7799, 0.9618], ["O", 0.6565, 0.5026, 0.741], ["Si", 0.4715, 0.5256, 0.7979], ["O", 0.5221, 0.4089, 0.7917], ["Al", 0.0427, 0.0354, 0.9011], ["O", 0.3033, 0.1408, 0.9603], ["Al", 0.2558, 0.2192, 0.7364], ["Al", 0.1218, 0.9943, 0.7758], ["Si", 0.2107, 0.4593, 0.7162], ["Al", 0.1843, 0.7515, 0.752], ["Si", 0.4454, 0.841, 0.779], ["O", 0.519, 0.8382, 0.7476], ["O", 0.2872, 0.6292, 0.7238], ["Al", 0.7185, 0.2507, 0.7603], ["O", 0.1375, 0.4543, 0.9144], ["Si", 0.4478, 0.1368, 0.9443], ["O", 0.1087, 0.2566, 0.6492], ["Al", 0.6075, 0.3386, 0.7192], ["Si", 0.1784, 0.18, 0.9507], ["Si", 0.6533, 0.8921, 0.8297], ["Si", 0.852, 0.1385, 0.9037], ["Al", 0.7903, 0.3627, 0.8711], ["O", 0.0125, 0.5895, 0.8077], ["O", 0.8723, 0.9976, 0.913], ["O", 0.5141, 0.5542, 0.9617], ["O", 0.0788, 0.8199, 0.7704], ["Si", 0.5182, 0.6502, 0.6655], ["O", 0.5242, 0.5186, 0.6518], ["O", 0.8313, 0.1582, 0.6456], ["O", 0.2167, 0.3255, 0.965], ["O", 0.4496, 0.9867, 0.8654], ["Si", 0.4481, 0.7556, 0.7177], ["O", 0.3057, 0.1112, 0.8552], ["Al", 0.2832, 0.4805, 0.845], ["O", 0.7738, 0.3369, 0.7271], ["O", 0.783, 0.8755, 0.8203], ["O", 0.6907, 0.0811, 0.9015], ["O", 0.1051, 0.8277, 0.8555], ["O", 0.867, 0.3643, 0.904], ["O", 0.4359, 0.152, 0.911], ["O", 0.9834, 0.1922, 0.8158], ["O", 0.714, 0.0598, 0.8345], ["O", 0.5932, 0.8277, 0.8636], ["O", 0.5002, 0.5974, 0.7661], ["O", 0.7921, 0.6384, 0.7905], ["Si", 0.994, 0.6543, 0.6686], ["O", 0.521, 0.6572, 0.7039], ["Al", 0.003, 0.0338, 0.714], ["O", 0.3035, 0.9079, 0.7339], ["Si", 0.9477, 0.1373, 0.6612], ["O", 0.0501, 0.4076, 0.7129], ["O", 0.2989, 0.1111, 0.7618], ["O", 0.7836, 0.1754, 0.7828], ["O", 0.4359, 0.9795, 0.9541], ["O", 0.4558, 0.9953, 0.7811], ["Si", 0.6641, 0.6603, 0.9474], ["Al", 0.2228, 0.3815, 0.8973], ["Al", 0.3229, 0.8851, 0.6769], ["O", 0.3353, 0.8744, 0.6378], ["O", 0.0199, 0.5574, 0.6463], ["O", 0.5959, 0.3304, 0.6818], ["O", 0.9346, 0.5432, 0.8613], ["O", 0.9283, 0.1189, 0.6952], ["O", 0.0449, 0.0247, 0.8633], ["O", 0.4489, 0.85, 0.692], ["Al", 0.4598, 0.1444, 0.8726], ["O", 0.1129, 0.9546, 0.9201], ["O", 0.172, 0.2089, 0.9155], ["Si", 0.8364, 0.1873, 0.8154], ["O", 0.2837, 0.727, 0.7783], ["Si", 0.9621, 0.702, 0.8699], ["Si", 0.6723, 0.4827, 0.7761], ["Si", 0.0987, 0.8055, 0.9274], ["O", 0.7232, 0.8235, 0.9616], ["O", 0.3902, 0.0621, 0.6839], ["O", 0.95, 0.9922, 0.6483]]}, "structure_after_r2scan": {"lattice_angstrom": [[9.567, 5.524, 0.0], [-9.567, 5.524, 0.0], [0.0, 0.0, 46.017]], "sites_fractional": [["Ga", 0.0031, 0.5064, 0.609], ["Ga", 0.1906, 0.8406, 0.6095], ["Ga", 0.9983, 0.9966, 0.6083], ["Ga", 0.1594, 0.33, 0.6095], ["Ga", 0.3405, 0.6742, 0.6127], ["Ga", 0.3351, 0.1766, 0.6083], ["Ga", 0.5029, 0.5029, 0.6113], ["Ga", 0.668, 0.8335, 0.6107], ["Ga", 0.4896, 0.0053, 0.6119], ["Ga", 0.6559, 0.3167, 0.6076], ["Ga", 0.8397, 0.6666, 0.6102], ["Ga", 0.8297, 0.1652, 0.6063], ["N", 0.1751, 0.6686, 0.5951], ["N", 0.3346, 0.0146, 0.5932], ["N", 0.1631, 0.166, 0.5957], ["N", 0.3313, 0.4974, 0.5976], ["N", 0.506, 0.8397, 0.5973], ["N", 0.5018, 0.3408, 0.5952], ["N", 0.6727, 0.6694, 0.5968], ["N", 0.8326, 0.996, 0.5948], ["N", 0.6658, 0.1599, 0.5929], ["N", 0.8265, 0.4937, 0.5971], ["N", 0.0107, 0.8337, 0.5973], ["N", 0.9997, 0.3375, 0.5956], ["Ga", 0.169, 0.6673, 0.5533], ["Ga", 0.334, 0.0019, 0.5523], ["Ga", 0.1666, 0.1666, 0.5531], ["Ga", 0.3331, 0.5002, 0.5545], ["Ga", 0.501, 0.8349, 0.5545], ["Ga", 0.5001, 0.3348, 0.553], ["Ga", 0.6673, 0.6671, 0.5539], ["Ga", 0.8321, 0.9985, 0.5528], ["Ga", 0.6656, 0.1649, 0.5521], ["Ga", 0.832, 0.4989, 0.5537], ["Ga", 0.0025, 0.8335, 0.5539], ["Ga", 0.0005, 0.3345, 0.5531], ["N", 0.0, 0.5, 0.5394], ["N", 0.1667, 0.8333, 0.5394], ["N", 0.0, 0.0, 0.5394], ["N", 0.1667, 0.3333, 0.5394], ["N", 0.3333, 0.6667, 0.5394], ["N", 0.3333, 0.1667, 0.5394], ["N", 0.5, 0.5, 0.5394], ["N", 0.6667, 0.8333, 0.5394], ["N", 0.5, 0.0, 0.5394], ["N", 0.6667, 0.3333, 0.5394], ["N", 0.8333, 0.6667, 0.5394], ["N", 0.8333, 0.1667, 0.5394], ["Ga", 0.0, 0.5, 0.4968], ["Ga", 0.1667, 0.8333, 0.4968], ["Ga", 0.0, 0.0, 0.4968], ["Ga", 0.1667, 0.3333, 0.4968], ["Ga", 0.3333, 0.6667, 0.4968], ["Ga", 0.3333, 0.1667, 0.4968], ["Ga", 0.5, 0.5, 0.4968], ["Ga", 0.6667, 0.8333, 0.4968], ["Ga", 0.5, 0.0, 0.4968], ["Ga", 0.6667, 0.3333, 0.4968], ["Ga", 0.8333, 0.6667, 0.4968], ["Ga", 0.8333, 0.1667, 0.4968], ["N", 0.1667, 0.6667, 0.4829], ["N", 0.3333, 1.0, 0.4829], ["N", 0.1667, 0.1667, 0.4829], ["N", 0.3333, 0.5, 0.4829], ["N", 0.5, 0.8333, 0.4829], ["N", 0.5, 0.3333, 0.4829], ["N", 0.6667, 0.6667, 0.4829], ["N", 0.8333, 1.0, 0.4829], ["N", 0.6667, 0.1667, 0.4829], ["N", 0.8333, 0.5, 0.4829], ["N", 0.0, 0.8333, 0.4829], ["N", 1.0, 0.3333, 0.4829], ["Ga", 0.1667, 0.6667, 0.4404], ["Ga", 0.3333, 1.0, 0.4404], ["Ga", 0.1667, 0.1667, 0.4404], ["Ga", 0.3333, 0.5, 0.4404], ["Ga", 0.5, 0.8333, 0.4404], ["Ga", 0.5, 0.3333, 0.4404], ["Ga", 0.6667, 0.6667, 0.4404], ["Ga", 0.8333, 1.0, 0.4404], ["Ga", 0.6667, 0.1667, 0.4404], ["Ga", 0.8333, 0.5, 0.4404], ["Ga", 0.0, 0.8333, 0.4404], ["Ga", 1.0, 0.3333, 0.4404], ["N", 0.0, 0.5, 0.4265], ["N", 0.1667, 0.8333, 0.4265], ["N", 0.0, 0.0, 0.4265], ["N", 0.1667, 0.3333, 0.4265], ["N", 0.3333, 0.6667, 0.4265], ["N", 0.3333, 0.1667, 0.4265], ["N", 0.5, 0.5, 0.4265], ["N", 0.6667, 0.8333, 0.4265], ["N", 0.5, 0.0, 0.4265], ["N", 0.6667, 0.3333, 0.4265], ["N", 0.8333, 0.6667, 0.4265], ["N", 0.8333, 0.1667, 0.4265], ["Ga", 0.0, 0.5, 0.384], ["Ga", 0.1667, 0.8333, 0.384], ["Ga", 0.0, 0.0, 0.384], ["Ga", 0.1667, 0.3333, 0.384], ["Ga", 0.3333, 0.6667, 0.384], ["Ga", 0.3333, 0.1667, 0.384], ["Ga", 0.5, 0.5, 0.384], ["Ga", 0.6667, 0.8333, 0.384], ["Ga", 0.5, 0.0, 0.384], ["Ga", 0.6667, 0.3333, 0.384], ["Ga", 0.8333, 0.6667, 0.384], ["Ga", 0.8333, 0.1667, 0.384], ["N", 0.1667, 0.6667, 0.3701], ["N", 0.3333, 1.0, 0.3701], ["N", 0.1667, 0.1667, 0.3701], ["N", 0.3333, 0.5, 0.3701], ["N", 0.5, 0.8333, 0.3701], ["N", 0.5, 0.3333, 0.3701], ["N", 0.6667, 0.6667, 0.3701], ["N", 0.8333, 1.0, 0.3701], ["N", 0.6667, 0.1667, 0.3701], ["N", 0.8333, 0.5, 0.3701], ["N", 0.0, 0.8333, 0.3701], ["N", 1.0, 0.3333, 0.3701], ["H", 0.3333, 1.0, 0.3479], ["H", 0.1667, 0.1667, 0.3479], ["H", 0.3333, 0.5, 0.3479], ["H", 0.5, 0.8333, 0.3479], ["H", 0.6667, 0.6667, 0.3479], ["H", 0.6667, 0.1667, 0.3479], ["H", 0.8333, 0.5, 0.3479], ["H", 0.0, 0.8333, 0.3479], ["H", 1.0, 0.3333, 0.3479], ["Ga", 0.9938, 0.4934, 0.9973], ["Ga", 0.1556, 0.8246, 0.9987], ["Ga", 0.0019, 0.0006, 0.0046], ["Ga", 0.1681, 0.3345, 0.0025], ["Ga", 0.3308, 0.6691, 0.9995], ["Ga", 0.3328, 0.1656, 0.0032], ["Ga", 0.4966, 0.5059, 0.9999], ["Ga", 0.6705, 0.8351, 0.0013], ["Ga", 0.5052, 0.0013, 0.9978], ["Ga", 0.6551, 0.327, 0.9986], ["Ga", 0.8268, 0.6612, 0.9976], ["Ga", 0.8222, 0.159, 0.0019], ["N", 0.1594, 0.6609, 0.0131], ["N", 0.3306, 0.9936, 0.0122], ["N", 0.1685, 0.1661, 0.0163], ["N", 0.331, 0.5052, 0.0145], ["N", 0.5016, 0.8355, 0.0128], ["N", 0.4952, 0.3372, 0.0139], ["N", 0.6661, 0.6666, 0.0151], ["N", 0.8359, 0.9982, 0.0164], ["N", 0.6597, 0.1671, 0.015], ["N", 0.8271, 0.4938, 0.0118], ["N", 0.9934, 0.8286, 0.014], ["N", 0.9952, 0.3276, 0.013], ["Ga", 0.1652, 0.6653, 0.0556], ["Ga", 0.333, 0.9979, 0.0557], ["Ga", 0.1671, 0.1669, 0.058], ["Ga", 0.3342, 0.5017, 0.0566], ["Ga", 0.5005, 0.8341, 0.0559], ["Ga", 0.5005, 0.3351, 0.0564], ["Ga", 0.6673, 0.6667, 0.0565], ["Ga", 0.8331, 0.9994, 0.0577], ["Ga", 0.665, 0.1667, 0.0567], ["Ga", 0.8325, 0.4992, 0.055], ["Ga", 0.9984, 0.8314, 0.0564], ["Ga", 0.999, 0.3331, 0.056], ["N", 0.0, 0.5, 0.0703], ["N", 0.1667, 0.8333, 0.0703], ["N", 0.0, 0.0, 0.0703], ["N", 0.1667, 0.3333, 0.0703], ["N", 0.3333, 0.6667, 0.0703], ["N", 0.3333, 0.1667, 0.0703], ["N", 0.5, 0.5, 0.0703], ["N", 0.6667, 0.8333, 0.0703], ["N", 0.5, 0.0, 0.0703], ["N", 0.6667, 0.3333, 0.0703], ["N", 0.8333, 0.6667, 0.0703], ["N", 0.8333, 0.1667, 0.0703], ["Ga", 0.0, 0.5, 0.1129], ["Ga", 0.1667, 0.8333, 0.1129], ["Ga", 0.0, 0.0, 0.1129], ["Ga", 0.1667, 0.3333, 0.1129], ["Ga", 0.3333, 0.6667, 0.1129], ["Ga", 0.3333, 0.1667, 0.1129], ["Ga", 0.5, 0.5, 0.1129], ["Ga", 0.6667, 0.8333, 0.1129], ["Ga", 0.5, 0.0, 0.1129], ["Ga", 0.6667, 0.3333, 0.1129], ["Ga", 0.8333, 0.6667, 0.1129], ["Ga", 0.8333, 0.1667, 0.1129], ["N", 0.1667, 0.6667, 0.1268], ["N", 0.3333, 1.0, 0.1268], ["N", 0.1667, 0.1667, 0.1268], ["N", 0.3333, 0.5, 0.1268], ["N", 0.5, 0.8333, 0.1268], ["N", 0.5, 0.3333, 0.1268], ["N", 0.6667, 0.6667, 0.1268], ["N", 0.8333, 1.0, 0.1268], ["N", 0.6667, 0.1667, 0.1268], ["N", 0.8333, 0.5, 0.1268], ["N", 0.0, 0.8333, 0.1268], ["N", 1.0, 0.3333, 0.1268], ["Ga", 0.1667, 0.6667, 0.1693], ["Ga", 0.3333, 1.0, 0.1693], ["Ga", 0.1667, 0.1667, 0.1693], ["Ga", 0.3333, 0.5, 0.1693], ["Ga", 0.5, 0.8333, 0.1693], ["Ga", 0.5, 0.3333, 0.1693], ["Ga", 0.6667, 0.6667, 0.1693], ["Ga", 0.8333, 1.0, 0.1693], ["Ga", 0.6667, 0.1667, 0.1693], ["Ga", 0.8333, 0.5, 0.1693], ["Ga", 0.0, 0.8333, 0.1693], ["Ga", 1.0, 0.3333, 0.1693], ["N", 0.0, 0.5, 0.1832], ["N", 0.1667, 0.8333, 0.1832], ["N", 0.0, 0.0, 0.1832], ["N", 0.1667, 0.3333, 0.1832], ["N", 0.3333, 0.6667, 0.1832], ["N", 0.3333, 0.1667, 0.1832], ["N", 0.5, 0.5, 0.1832], ["N", 0.6667, 0.8333, 0.1832], ["N", 0.5, 0.0, 0.1832], ["N", 0.6667, 0.3333, 0.1832], ["N", 0.8333, 0.6667, 0.1832], ["N", 0.8333, 0.1667, 0.1832], ["Ga", 0.0, 0.5, 0.2258], ["Ga", 0.1667, 0.8333, 0.2258], ["Ga", 0.0, 0.0, 0.2258], ["Ga", 0.1667, 0.3333, 0.2258], ["Ga", 0.3333, 0.6667, 0.2258], ["Ga", 0.3333, 0.1667, 0.2258], ["Ga", 0.5, 0.5, 0.2258], ["Ga", 0.6667, 0.8333, 0.2258], ["Ga", 0.5, 0.0, 0.2258], ["Ga", 0.6667, 0.3333, 0.2258], ["Ga", 0.8333, 0.6667, 0.2258], ["Ga", 0.8333, 0.1667, 0.2258], ["N", 0.1667, 0.6667, 0.2397], ["N", 0.3333, 1.0, 0.2397], ["N", 0.1667, 0.1667, 0.2397], ["N", 0.3333, 0.5, 0.2397], ["N", 0.5, 0.8333, 0.2397], ["N", 0.5, 0.3333, 0.2397], ["N", 0.6667, 0.6667, 0.2397], ["N", 0.8333, 1.0, 0.2397], ["N", 0.6667, 0.1667, 0.2397], ["N", 0.8333, 0.5, 0.2397], ["N", 0.0, 0.8333, 0.2397], ["N", 1.0, 0.3333, 0.2397], ["H", 0.3333, 1.0, 0.2618], ["H", 0.1667, 0.1667, 0.2618], ["H", 0.3333, 0.5, 0.2618], ["H", 0.5, 0.8333, 0.2618], ["H", 0.6667, 0.6667, 0.2618], ["H", 0.6667, 0.1667, 0.2618], ["H", 0.8333, 0.5, 0.2618], ["H", 0.0, 0.8333, 0.2618], ["H", 1.0, 0.3333, 0.2618], ["O", 0.9667, 0.7016, 0.9054], ["O", 0.2571, 0.3869, 0.7409], ["O", 0.1127, 0.0012, 0.8126], ["O", 0.7677, 0.426, 0.7776], ["O", 0.171, 0.1453, 0.7012], ["O", 0.8936, 0.8589, 0.7036], ["Al", 0.9401, 0.6273, 0.7782], ["O", 0.5427, 0.184, 0.7447], ["O", 0.9219, 0.218, 0.933], ["O", 0.7338, 0.0578, 0.9695], ["Al", 0.4655, 0.4928, 0.7347], ["O", 0.78, 0.628, 0.9587], ["O", 0.3924, 0.6647, 0.65], ["O", 0.1365, 0.792, 0.6785], ["O", 0.8269, 0.7027, 0.8557], ["O", 0.2334, 0.8017, 0.9175], ["O", 0.2795, 0.4325, 0.6873], ["Si", 0.3626, 0.8168, 0.9363], ["O", 0.9702, 0.4583, 0.9585], ["Al", 0.0374, 0.1752, 0.8486], ["O", 0.4686, 0.8103, 0.9116], ["O", 0.6146, 0.2956, 0.8651], ["O", 0.3443, 0.2255, 0.65], ["O", 0.6704, 0.7883, 0.6547], ["Si", 0.9743, 0.389, 0.9285], ["O", 0.9302, 0.1859, 0.8748], ["O", 0.0164, 0.5892, 0.7476], ["Al", 0.5435, 0.9454, 0.8834], ["O", 0.0609, 0.0721, 0.7502], ["Si", 0.1538, 0.9898, 0.8453], ["O", 0.8857, 0.7088, 0.6509], ["Al", 0.7503, 0.7108, 0.8237], ["O", 0.5202, 0.8252, 0.8069], ["O", 0.369, 0.5379, 0.8812], ["Si", 0.0055, 0.5046, 0.8345], ["Si", 0.3957, 0.0448, 0.7543], ["O", 0.5446, 0.1778, 0.6369], ["O", 0.313, 0.4489, 0.8113], ["O", 0.8657, 0.3377, 0.8353], ["O", 0.0165, 0.0564, 0.9635], ["Al", 0.8414, 0.8274, 0.6686], ["O", 0.6371, 0.6742, 0.913], ["O", 0.4227, 0.3209, 0.723], ["O", 0.8994, 0.5664, 0.6945], ["O", 0.3357, 0.7072, 0.9609], ["O", 0.5695, 0.6132, 0.8252], ["Si", 0.4718, 0.2011, 0.6656], ["O", 0.1914, 0.3127, 0.8625], ["Al", 0.5184, 0.6926, 0.8922], ["Al", 0.9356, 0.4706, 0.7184], ["Al", 0.242, 0.2715, 0.6735], ["O", 0.1486, 0.5234, 0.8449], ["O", 0.571, 0.244, 0.9634], ["Al", 0.8359, 0.0032, 0.9513], ["O", 0.0832, 0.7803, 0.9619], ["O", 0.6445, 0.5026, 0.7397], ["Si", 0.4672, 0.5178, 0.7993], ["O", 0.5255, 0.4069, 0.7926], ["Al", 0.038, 0.0344, 0.901], ["O", 0.2995, 0.1393, 0.9602], ["Al", 0.2462, 0.2118, 0.7366], ["Al", 0.1122, 0.9848, 0.7756], ["Si", 0.2047, 0.4569, 0.7154], ["Al", 0.1779, 0.7495, 0.7523], ["Si", 0.4398, 0.8369, 0.7788], ["O", 0.5135, 0.8313, 0.7476], ["O", 0.2815, 0.6266, 0.7228], ["Al", 0.7186, 0.2619, 0.76], ["O", 0.1284, 0.4514, 0.9148], ["Si", 0.4436, 0.1357, 0.944], ["O", 0.1036, 0.2538, 0.6493], ["Al", 0.5985, 0.3367, 0.7189], ["Si", 0.1747, 0.1784, 0.9505], ["Si", 0.6469, 0.8939, 0.8298], ["Si", 0.8418, 0.1313, 0.9033], ["Al", 0.7855, 0.3661, 0.8712], ["O", 0.0079, 0.5925, 0.808], ["O", 0.8672, 0.9949, 0.9131], ["O", 0.5119, 0.5537, 0.9616], ["O", 0.0674, 0.8105, 0.7696], ["Si", 0.513, 0.6488, 0.6653], ["O", 0.5197, 0.5179, 0.6515], ["O", 0.8268, 0.1568, 0.6456], ["O", 0.2147, 0.3242, 0.9649], ["O", 0.443, 0.9888, 0.8652], ["Si", 0.4428, 0.7536, 0.7172], ["O", 0.3, 0.1147, 0.8551], ["Al", 0.2762, 0.4781, 0.8456], ["O", 0.767, 0.3359, 0.7257], ["O", 0.7775, 0.8783, 0.8208], ["O", 0.6808, 0.0754, 0.9021], ["O", 0.1028, 0.8303, 0.8567], ["O", 0.8584, 0.3672, 0.9044], ["O", 0.4312, 0.1534, 0.9109], ["O", 0.9764, 0.1928, 0.8159], ["O", 0.7055, 0.0613, 0.8338], ["O", 0.5859, 0.8285, 0.8635], ["O", 0.4922, 0.5871, 0.7672], ["O", 0.7868, 0.6473, 0.7895], ["Si", 0.9923, 0.6581, 0.6685], ["O", 0.5147, 0.6562, 0.7033], ["Al", 0.9932, 0.0296, 0.7143], ["O", 0.3005, 0.9073, 0.7344], ["Si", 0.9424, 0.1352, 0.6613], ["O", 0.0438, 0.4029, 0.7117], ["O", 0.2904, 0.1053, 0.7624], ["O", 0.7802, 0.1881, 0.7833], ["O", 0.4298, 0.9777, 0.9534], ["O", 0.4522, 0.9919, 0.7812], ["Si", 0.6613, 0.661, 0.9471], ["Al", 0.2181, 0.3822, 0.8981], ["Al", 0.3202, 0.8884, 0.6772], ["O", 0.334, 0.8791, 0.6382], ["O", 0.0207, 0.5632, 0.6461], ["O", 0.5915, 0.3339, 0.6815], ["O", 0.9318, 0.546, 0.8617], ["O", 0.9205, 0.1158, 0.6952], ["O", 0.0397, 0.0257, 0.8632], ["O", 0.4449, 0.8513, 0.6922], ["Al", 0.4546, 0.147, 0.8723], ["O", 0.1086, 0.955, 0.9203], ["O", 0.1665, 0.208, 0.9155], ["Si", 0.8308, 0.1909, 0.8157], ["O", 0.2782, 0.7237, 0.778], ["Si", 0.958, 0.7043, 0.8702], ["Si", 0.6688, 0.4946, 0.7747], ["Si", 0.0932, 0.8051, 0.9274], ["O", 0.7203, 0.8238, 0.9615], ["O", 0.3906, 0.0655, 0.6848], ["O", 0.9449, 0.9901, 0.6485]]}, "definitions": "The barrier for holes is the channel's valence edge less the insulator's, and that for electrons is the insulator's conduction edge less the channel's. By our own rule, the glass's valence edge passes over one filled level for every 20 anions, which in oxides usually puts it 0.2 to 0.7 eV under the highest, and with nitrogen can put it further. Its conduction edge passes over up to as many empty levels that are spread over fewer than ten atoms.", "run_times": ["r²SCAN and HSE06 on the channel's crystal (4 atoms): 11 s on 16 vCPUs (Intel Xeon).", "melt, quench and vibrations of the glass with PET-MAD, 6 runs (121 atoms): 1,973 to 2,787 s each on 4 vCPUs (AMD EPYC).", "r²SCAN relaxation of the glass in the DFT code, 6 runs (121 atoms): 88 to 274 s each on 16 vCPUs (AMD EPYC).", "levels of the glass in the DFT code, once with HSE06 and twice with dielectric-dependent PBE0, 6 runs (121 atoms): 221 to 248 s each on 16 vCPUs (AMD EPYC).", "melt and quench of the insulator on the channel with PET-MAD, 10 runs (298 atoms): 696 to 2,101 s each on 16 vCPUs (AMD EPYC, Intel Xeon).", "r²SCAN relaxation of the stack in the DFT code, 10 runs (388 atoms): 343 to 604 s each on 16 vCPUs (AMD EPYC, Intel Xeon)."]}